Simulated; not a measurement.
{"formula": "CaGdON", "space_group": "P4/mmm", "property": "refractive index and optical absorption", "method": {"name": "r²SCAN by independent particles, moved to HSE06's gap, without excitons, local fields, phonons or spin–orbit coupling", "program": "dft", "known_error": "We have no test on magnets, and in our tests on 54 other crystals with direct gaps over 1.2 eV, it missed the refractive index measured below the gap by 3% on average."}, "notes": ["The remaining notes are on the crystal's structure and ground state.", "r²SCAN can choose the wrong magnetic order, or give one to a crystal that really has none."], "caution": "Some of these results are doubtful; see the notes after them.", "structure": {"cell": {"a": 3.464, "c": 4.906}, "sites": [["Ca", "1a", 0, 0, 0], ["Gd", "1d", 0.5, 0.5, 0.5], ["O", "1c", 0.5, 0.5, 0], ["N", "1b", 0, 0, 0.5]], "relaxed_in": "r²SCAN", "starting_structure": "a calculated one from the Open Quantum Materials Database"}, "values": {"refractive_index_at_long_wavelengths": 2.63, "electronic_permittivity": 6.94, "refractive_index_at_589_nm": 2.45, "refractive_index_at_589_nm_by_polarisation": {"across c": 2.44, "along c": 2.49}, "birefringence_at_long_wavelengths": 0.529, "birefringence_at_589_nm": 0.047, "abbe_number": null, "onset_of_direct_absorption_at_1_per_μm_eV": 0.81, "onset_above_band_gap_eV": 0.0, "onset_of_direct_absorption_at_10_per_μm_eV": 2.41, "direct_absorption_at_589_nm_per_μm": 8.3, "efficiency_of_an_ideal_solar_cell_0.5_μm_thick_by_direct_absorption_percent": 25.9}, "ground_state": {"method": "r²SCAN", "program": "dft", "energy_above_hull_meV_per_atom": 50, "magnetic_order": "ferromagnetic", "kind_of_order_is_decided_in_this_method": false}, "notes_on_the_results": {"notes": ["Every transition is moved up by 0.61 eV, which makes the least direct gap 0.81 eV, as in HSE06. That is also its band gap.", "The transition across r²SCAN's least direct gap, at Γ, is allowed: its Kane energy 2|p|²/m is 2.62 eV, as a mean over polarisations (3.9 across c and 0.00 along c). That is summed over the 2 transitions within about 0.03 eV of the lowest.", "Some polarisation reaches 1 per μm at 0.81 eV, and at 1.92 eV all of them do, a spread of 1.10 eV. By axis, it is first reached at 0.81 eV across c and 1.92 eV along c.", "Up to 8 eV, the mean ε₂, smoothed by 0.1 eV, has a peak of 2.5 at 1.0 eV.", "Light of 589 nm lies above the direct gap, so the index there is the real part of a complex one, which we haven't tested and which can change fast with the wavelength. The mean index doesn't rise from 656 nm to 486, where it is 2.47 and 2.46, so it has no Abbe number.", "Sunlight (AM1.5G) offers 53.8 mA/cm² above the band gap of 0.81 eV, of which a film 500 nm thick on a mirror, with no reflection at its front, absorbs 53.4. With only the radiative loss of a perfect absorber with that gap, a film's efficiency would be 25.9%. That is as uncertain as the absorption near the edge.", "The shift exceeds the gap that it corrects, so the strength of the absorption near the edge is uncertain. Where that absorption is strong, the index is uncertain too, even at long wavelengths. In a magnet one shift for all transitions is crude, and those within an ion's own shell, which colour many such crystals, are missing. r²SCAN misplaces the f levels of Gd, so the transitions from or to them are unreliable.", "The onsets share the error of HSE06's gap. In our tests on 27 semiconductors to which it gave under 1 eV, HSE06 missed the measured gap by 0.2 eV on average.", "The remaining notes are on the crystal's structure and ground state.", "The magnetic order is undecided, since the lowest states are too close to rank with confidence.", "The gap depends on the order: in r²SCAN and on the same k-points, another state, with opposed spins and no net moment, has a gap that is 0.24 eV wider.", "In r²SCAN, a gap as narrow as this crystal's is often half the real one, or less."]}, "run_times": {"this_property": ["HSE06 single point with band energies, 3 runs (4 atoms, 108 k-points, spin-polarised): from 4 s (bands at 1 k-point) to 9 s (bands at 3 k-points) on 16 vCPUs, summing to 21 s.", "PBEsol+U single point, 2 runs (4 atoms, 75 k-points, spin-polarised): 4 to 6 s each on 4 vCPUs (Intel Xeon).", "PBEsol+U search for the lowest filling of the orbitals (4 atoms, 75 k-points, spin-polarised, light settings): 3 s on 4 vCPUs (Intel Xeon).", "r²SCAN single point with independent-particle optics (4 atoms, 768 k-points, 384-point k-mesh for the optics, 54 bands, k·p interpolation between the k-points, spin-polarised): 38 s on 4 vCPUs (Intel Xeon).", "r²SCAN single point with independent-particle optics (4 atoms, 768 k-points, 1 k-point for the optics, 23 empty bands, spin-polarised): 25 s on 4 vCPUs (Intel Xeon).", "Together these used 11 vCPU-minutes."]}}